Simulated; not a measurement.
{"formula": "Ca3(AsO4)2", "space_group": "R-3m", "property": "Seebeck coefficient against doping and temperature", "of": {"carriers": "holes"}, "method": {"name": "Boltzmann equation at a constant relaxation time, on HSE06's bands with spin–orbit coupling, as our own script fitted them to its levels and r²SCAN's", "program": "The DFT code and BoltzTraP2 26.3.1", "known_error": "In our only tests with gaps over 1 eV in r²SCAN, on three oxides and TiCoSb, whose gaps reach 2.2 eV, it fell short of all 14 measured coefficients, typically by a third."}, "notes": ["BoltzTraP2 interpolated the bands from 98 k-points that symmetry leaves distinct, and misses further points near the edges by about 1 meV.", "Each mass is that of one parabolic band with as many holes and the same conductivity or Seebeck coefficient.", "The values without an axis are for grains of all orientations side by side.", "While one sign of carrier conducts, the coefficient depends on how the relaxation time changes with energy, and not on its length. The second set of values has scattering in proportion to the density of states, which in doped crystals missed measurements by more, nearly always falling short, and sometimes had the wrong sign.", "Doping only moves the Fermi level in the static crystal's bands, which is crude at 10²¹ per cm³. Phonon drag and polarons are left out, and whether the crystal can be so doped or so heated isn't calculated.", "The remaining notes are on the crystal's structure and ground state.", "The gap in r²SCAN is typically 20 to 30% too narrow, by our tests."], "caution": "Some of these results are doubtful; see the notes after them.", "values": {"net_doping_per_cm3": [1e+18, 1e+19, 1e+20, 1e+21], "seebeck_coefficient_microvolt_per_K": {"300 K": [723, 525, 330, 151], "600 K": [813, 615, 417, 225], "900 K": [860, 662, 464, 268]}, "seebeck_coefficient_with_scattering_by_density_of_states_microvolt_per_K": {"300 K": [651, 454, 262, 104], "600 K": [753, 555, 358, 170], "900 K": [806, 607, 410, 215]}, "seebeck_coefficient_by_axis_microvolt_per_K": {"a": {"300 K": [712, 514, 318, 142], "600 K": [801, 603, 405, 213], "900 K": [850, 652, 454, 258]}, "c": {"300 K": [773, 575, 377, 181], "600 K": [847, 649, 451, 254], "900 K": [885, 687, 488, 290]}}, "conductivity_over_relaxation_time_1e18_per_ohm_m_s": {"300 K": [0.009, 0.09, 0.89, 8.2], "600 K": [0.0074, 0.074, 0.73, 7.0], "900 K": [0.006, 0.06, 0.6, 5.8]}, "conductivity_over_relaxation_time_by_axis_1e18_per_ohm_m_s": {"a": {"300 K": [0.011, 0.11, 1.1, 9.4], "600 K": [0.0082, 0.082, 0.81, 7.6], "900 K": [0.0063, 0.063, 0.63, 6.0]}, "c": {"300 K": [0.005, 0.051, 0.52, 5.9], "600 K": [0.0058, 0.058, 0.58, 5.9], "900 K": [0.0054, 0.054, 0.54, 5.4]}}, "fermi_level_below_the_valence_band_top_eV": {"300 K": [-0.15, -0.09, -0.03, 0.05], "600 K": [-0.36, -0.25, -0.12, 0.01], "900 K": [-0.6, -0.42, -0.24, -0.06]}, "conductivity_mass_in_electron_masses": {"300 K": [3.1, 3.1, 3.2, 3.4], "600 K": [3.8, 3.8, 3.8, 4.0], "900 K": [4.7, 4.7, 4.7, 4.9]}, "seebeck_mass_in_electron_masses": {"300 K": [5.9, 5.9, 6.0, 6.2], "600 K": [5.9, 6.0, 6.0, 5.9], "900 K": [5.7, 5.7, 5.7, 5.7]}, "highest_power_factor_over_relaxation_time_1e10_W_per_m_K2_s": {"300 K": 19, "600 K": 35, "900 K": 42}, "doping_at_that_power_factor_per_cm3": {"300 K": 1e+21, "600 K": 1e+21, "900 K": 1e+21}, "seebeck_coefficient_at_that_power_factor_microvolt_per_K": {"300 K": 151, "600 K": 225, "900 K": 268}, "gap_of_these_bands_eV": 6.14}, "structure": {"cell": {"a": 5.479, "c": 18.813}, "sites": [["Ca", "3a", 0, 0, 0], ["Ca", "6c", 0, 0, 0.1986], ["As", "6c", 0, 0, 0.4044], ["O", "6c", 0, 0, 0.3158], ["O", "18h", 0.1649, 0.8351, 0.1003]], "relaxed_in": "r²SCAN", "starting_structure": "a guess, made by putting other elements into another crystal's structure, and relaxing or resizing it with learned potentials"}, "ground_state": {"method": "r²SCAN", "program": "dft", "energy_above_hull_meV_per_atom": 24, "magnetic_order": "none"}, "notes_on_the_results": {"notes": ["The bands are r²SCAN's, corrected by a fit to HSE06's own levels at 37 k-points. Near the edges the fit misses a point that is left out of it by about 4 meV, on average.", "The bands have a gap of 6.14 eV, against a gap of 5.03 eV in r²SCAN with spin–orbit coupling.", "Within 0.3 eV of their top, the valence bands have maxima at Γ (one valley), at the zone-boundary point k = (0, 0, 1.5) (one valley, shared by 2 bands, 0.02 eV lower), at the zone-boundary point k = (0, 0, 1.5) (one valley, 0.25 eV lower) and at the zone-boundary point k = (0, 0, 1.5) (one valley, 0.27 eV lower). Here k is in the reciprocal axes of the conventional cell. Valleys with a barrier of under 15 meV between them count as one.", "The highest power factor is sought among the dopings of 10¹⁷ to 10²¹ per cm³ that give the coefficient the carriers' own sign, and leave the Fermi level within 0.5 eV of the gap. At 300, 600 and 900 K it is still rising at one of those limits.", "The remaining notes are on the crystal's structure and ground state.", "The crystal lies 24 meV per atom above another structure of this formula, one from the Materials Project in space group R3."]}, "run_times": {"this_property": ["r²SCAN+SOC single point with band energies, 4 runs (13 atoms, 108 k-points): from 9 s (bands at 5 k-points) to 29 s (bands at 81 k-points) on 16 vCPUs (Intel Xeon), summing to 63 s.", "Gaussian-process model of a hybrid's correction to the bands, 3 runs: 1 s each on 4 vCPUs (AMD EPYC), summing to 3 s.", "HSE06+SOC single point with band energies, 2 runs (13 atoms, 25 k-points, light settings): 2.0 min (bands at 14 k-points) and 2.2 min (bands at 18 k-points) on 16 vCPUs (Intel Xeon).", "BoltzTraP2, band interpolation and Boltzmann transport (13 atoms, 10 bands, 98 irreducible k-points): 4 s on 4 vCPUs (AMD EPYC).", "BoltzTraP2, band interpolation and search for valleys (13 atoms, 10 bands, 98 irreducible k-points): 2 s on 4 vCPUs (AMD EPYC).", "Together these used 85 vCPU-minutes."]}}